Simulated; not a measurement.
{"formula": "Be2SnSiAs4", "space_group": "I-4", "property": "infrared spectrum", "method": {"name": "r²SCAN, from the harmonic vibrations at Γ and the Born charges", "program": "dft", "known_error": "In our tests of r²SCAN on 200 measured infrared and Raman lines of 41 crystals, half of the frequencies were within 1.6% and nine in ten within 7%, soft ones worst, but no intensity was compared with a measurement."}, "notes": ["By symmetry, the optical modes are 3A, seen in Raman spectra alone; and 6B + 6E, seen in both Raman and infrared spectra.", "Only a few kinds of bond are examined in naming a mode's motion, so it may also stretch others.", "The lines are at their harmonic, transverse frequencies. Stability away from Γ wasn't calculated. Intensities are areas, averaged over directions and for a mole of the formula as it's written. A relative one has the largest as 100, and is null where symmetry forbids the line. Brackets give the direction of the field that is absorbed. Only the main shares of the kinetic energy are given.", "The values leave out spin–orbit coupling.", "The remaining notes are on the crystal's structure and ground state.", "With spin–orbit coupling a gap in r²SCAN is usually too narrow, so it needn't be nearer the real one than the gap without."], "values": {"infrared_active_lines": 12, "strongest_line_cm-1": 495, "its_intensity_km_per_mol": 615, "total_intensity_km_per_mol": 1923, "highest_polar_longitudinal_frequency_cm-1": 552, "lines": [{"frequency_cm-1": 101, "symmetry": "E (⊥ c)", "relative_intensity": 2, "raman_active": true, "kinetic_energy": "As 60%, Sn 31%"}, {"frequency_cm-1": 125, "symmetry": "B (∥ c)", "relative_intensity": 5, "raman_active": true, "kinetic_energy": "As 51%, Sn 43%"}, {"frequency_cm-1": 153, "symmetry": "E (⊥ c)", "relative_intensity": 2, "raman_active": true, "kinetic_energy": "As 89%"}, {"frequency_cm-1": 164, "symmetry": "B (∥ c)", "relative_intensity": 0, "raman_active": true, "kinetic_energy": "As 84%"}, {"frequency_cm-1": 193, "symmetry": "A", "relative_intensity": null, "raman_active": true, "kinetic_energy": "As 100%"}, {"frequency_cm-1": 199, "symmetry": "A", "relative_intensity": null, "raman_active": true, "kinetic_energy": "As 100%"}, {"frequency_cm-1": 222, "symmetry": "A", "relative_intensity": null, "raman_active": true, "kinetic_energy": "As 100%"}, {"frequency_cm-1": 239, "symmetry": "E (⊥ c)", "relative_intensity": 12, "raman_active": true, "kinetic_energy": "As 59%, Sn 41%"}, {"frequency_cm-1": 249, "symmetry": "B (∥ c)", "relative_intensity": 5, "raman_active": true, "kinetic_energy": "As 69%, Sn 31%"}, {"frequency_cm-1": 360, "symmetry": "B (∥ c)", "relative_intensity": 14, "raman_active": true, "kinetic_energy": "Si 73%, As 20%", "motion": "stretches Si–As"}, {"frequency_cm-1": 382, "symmetry": "E (⊥ c)", "relative_intensity": 48, "raman_active": true, "kinetic_energy": "Si 82%, As 16%", "motion": "stretches Si–As"}, {"frequency_cm-1": 456, "symmetry": "E (⊥ c)", "relative_intensity": 41, "raman_active": true, "kinetic_energy": "Be 95%", "motion": "stretches Be–As"}, {"frequency_cm-1": 495, "symmetry": "E (⊥ c)", "relative_intensity": 100, "raman_active": true, "kinetic_energy": "Be 91%", "motion": "stretches Be–As"}, {"frequency_cm-1": 503, "symmetry": "B (∥ c)", "relative_intensity": 53, "raman_active": true, "kinetic_energy": "Be 85%", "motion": "stretches Be–As"}, {"frequency_cm-1": 546, "symmetry": "B (∥ c)", "relative_intensity": 30, "raman_active": true, "kinetic_energy": "Be 94%", "motion": "stretches Be–As"}]}, "structure": {"cell": {"a": 5.475, "c": 10.974}, "sites": [["Be", "2a", 0, 0, 0], ["Be", "2c", 0, 0.5, 0.25], ["Sn", "2b", 0, 0, 0.5], ["Si", "2d", 0, 0.5, 0.75], ["As", "8g", 0.2164, 0.23, 0.1322]], "relaxed_in": "r²SCAN", "starting_structure": "a calculated one from the Open Quantum Materials Database"}, "ground_state": {"method": "r²SCAN", "program": "dft", "energy_above_hull_meV_per_atom": 14, "magnetic_order": "none"}, "notes_on_the_results": {"notes": ["The Born charges, as means over directions and each element's atoms, are 1.18 for Be, 2.19 for Sn, 1.86 for Si and −1.60 for As. A line's dipole needn't follow from the mean Born charges, since their principal values run from 0.94 to 1.45 for Be and from −1.93 to −1.21 for As.", "The remaining notes are on the crystal's structure and ground state.", "At its size, the gap in r²SCAN is typically 20 to 40% too narrow, by our tests, and can be under half the real one."]}, "run_times": {"this_property": ["r²SCAN DFPT Γ-point phonons, permittivity and Born charges with their ground state (8 atoms, 128 k-points, 432-point k-mesh for the density and further k-points of its own for the field's response): 82 s on 16 vCPUs (AMD EPYC)."]}}